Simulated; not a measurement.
{"formula": "SrRu3O9", "space_group": "P2_1/m", "property": "a calculation that gave no result", "of": {"calculation": "the electrons' response", "settings": {"functional": "hse06"}}, "method": {"name": "the electrons' response in HSE06, for the crystal as relaxed in r²SCAN", "program": "dft"}, "notes": ["The remaining notes are on the crystal's structure and ground state.", "A non-collinear magnetic order, of which none was calculated, may be lower.", "Without a U, r²SCAN can turn an insulating oxide or halide with moments into a metal.", "r²SCAN can give a metal moments that are too large, or that the real one lacks, and can choose the wrong order."], "caution": "The crystal's structure or ground state is in some doubt; see the notes after the results.", "structure": {"cell": {"a": 5.444, "b": 7.406, "c": 7.882, "beta": 94}, "sites": [["Sr", "2e", 0.0367, 0.25, 0.4384], ["Ru", "2a", 0, 0, 0], ["Ru", "4f", 0.4672, 0.0019, 0.6951], ["O", "2e", 0.0685, 0.25, 0.99], ["O", "2e", 0.3815, 0.25, 0.6828], ["O", "2e", 0.4478, 0.25, 0.301], ["O", "4f", 0.1646, 0.5472, 0.7913], ["O", "4f", 0.2829, 0.5361, 0.4736], ["O", "4f", 0.3012, 0.5372, 0.1244]], "relaxed_in": "r²SCAN", "starting_structure": "a calculated one from the Alexandria database"}, "ground_state": {"method": "r²SCAN", "program": "dft", "energy_above_hull_meV_per_atom": 53, "magnetic_order": "antiferromagnetic"}, "notes_on_the_results": {"notes": ["It was stopped before it finished.", "The remaining notes are on the crystal's structure and ground state.", "The ground state leaves out spin–orbit coupling, which is strong on Ru, and can change or remove the moments, and with them the order and any gap."]}, "run_times": {"this_calculation": ["HSE06 single point (52 atoms, 12 k-points, spin-polarised): 87 s on 16 vCPUs (Intel Xeon).", "HSE06 DFPT permittivity and Born charges with their ground state, unfinished (52 atoms, 12 k-points, spin-polarised): 10 h on 32 vCPUs (Intel Xeon).", "Together these used 320 vCPU-hours."]}}